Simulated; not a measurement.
{"step": "Ru(Me-amd)2(CO)2* → Ru(Me-amd)(CO)2* + Me-amd*", "covered_by": "Al*, 21 in the cell, or 13.2 a nm²", "abbreviations": {"Me-amd": "N,N'-dimethylacetamidinate, C4H9N2"}, "face": "Ru(0001)", "about": "Part of a network of reactions for the thermal atomic layer deposition of Ru on itself. The slab was cut from the crystal at rev-vdW-DF2's lattice (a = 2.711, c = 4.276 Å), and is 6.4 Å thick, with its lowest 50% of atoms held. In rev-vdW-DF2's tests of this slab with Cl, CO and an adatom, a finer k-mesh than the energies' moved an energy of adsorption by up to 0.01 eV (0.5%), a wider cell (where the site was the same) by 0.01 eV (0.6%), and more held layers by 0.07 eV (3.3%), where the percentages are of those energies' mean size.", "method": "Plane-wave PAW DFT in our DFT code. rev-vdW-DF2 made the structures and vibrations, from starts that learned potentials proposed, and r²SCAN+rVV10, optB88-vdW and RPBE are single points on those structures. optB88-vdW is close kin to rev-vdW-DF2, so their agreement shows little. RPBE has no dispersion, so it binds large fragments too weakly, to the slab and to each other. A star marks what is adsorbed. Energies are electronic, with no zero-point energy unless they say so. PET-MAD ran with D3 dispersion. The slab is Ru100, with its lowest 50 atoms held, in a cell of 1.59 nm² by 30 Å, with a dipole correction. Its k-mesh is 2×2 shifted for structures and 3×3 shifted for energies, which are extrapolated from a Gaussian smearing of 0.2 eV. Each energy had a search for lower electronic states. rev-vdW-DF2's also tested for a magnet, and the other methods have spin only where it found one. In a bond or a structure the slab's atoms are marked (s) and the layer's (l), and z is from the slab's highest atom under the layer alone. Atoms count as bonded within 1.22 times the sum of their covalent radii plus 0.1 Å, and hollows of different stacking aren't told apart. Wavenumbers are with the slab held still, so by the reduced mass the stretch of a bond to one of its atoms is too low, by up to about half where that atom is much the lighter. The layer is held still too, so the stretch of a heavy atom's bond to one of its light atoms can be several times too low. The layer serves as the surface. Its atoms stay near their places in the lowest arrangement found in which all touch the slab, and none of the slab's moves by over about 1.8 Å. Each energy is taken against that layer alone. Whatever the equation names is added to the whole layer. Whether such a layer would form, or last at a process's temperature, isn't tested here. Each reactant and product is at its lowest found, in a cell of its own with the whole layer. But Ru(Me-amd)2(CO)2* was sought by landing the free molecule, so a lower form may lie behind a barrier. A path may pass through such a form, and the values still count from the given one.", "the_layer_alone_in_rev-vdW-DF2": {"copies_by_their_bonds": {"Al to 3 Ru": 21}, "contacts_of_bonding_length_between_copies": {"Al–Al": 51}}, "search": "The learned potential PET-MAD began 32 scans, and refined the lowest. DFT tried 3 of its lowest paths, and a lower one may exist. Moves between sites are taken to be faster than the step.", "known_errors": ["Against 15 barriers of small molecules on Ru, Rh, Ir and NiAl, derived from measurements (three are those of functionals that match molecular beams, one of them RPBE), the mean absolute error was 0.41 eV (46% of the mean size) in rev-vdW-DF2, 0.50 (55%) in r²SCAN+rVV10, 0.35 (39%) in optB88-vdW and 0.16 (18%) in RPBE. On average rev-vdW-DF2 put the 7 from the gas 0.56 eV (77%) too low, the 5 splittings on the surface 0.29 eV (31%) too low and the 3 recombinations 0.28 eV (22%) too high. In rev-vdW-DF2, 29 differences between them of over 0.2 eV (0.87 on average) were 58% off, and 86% had the right sign. So rev-vdW-DF2 missed our pass mark (0.2 eV and 25%, with differences under 50% off and 85% right in sign). RPBE met it. Trends between faces are barely tested. No measured case had a halogen, a precursor or a large ligand, or was on Mo or a silicide.", "In all 26 whole reactions that were checked against tabulated enthalpies (of metal halides, carbonyls and RuO₄), all four methods put the way from the gaseous precursor to the film too far uphill, by a mean 1.6 to 1.9 eV a molecule (47% to 57% of the mean size). Their spread doesn't show this error, and how it's shared among the steps is unknown.", "That check is of clean faces. Among spectators only two values were checked, water's binding among O on Ru and CO's barrier to burning among O on Rh (with 0.44 of a layer, against the measured 0.5), and the mean absolute error was 0.18 eV (20% of the mean size) in rev-vdW-DF2, 0.33 (37%) in r²SCAN+rVV10, 0.18 (21%) in optB88-vdW and 0.27 (30%) in RPBE. These are too few for a pass.", "A lower arrangement may exist. A fragment that is no step's reactant has seldom had such a start.", "Of 161 random states and tops on covered faces, a search twice as long from another seed found one lower by over 0.1 eV for 29 (18%), by 1.12 eV at most, and only a higher one for 25. It found one for 1 of the 2 that had none.", "In 14 random cases with no spin in the narrower cells, VASP's r²SCAN+rVV10 gave the saddles' heights over their two ends within 0.008 eV of this program's on average (1.0% of their mean size), and 0.04 eV at worst."], "outcome": "The top is a saddle that was converged on DFT's forces, with a negative curvature along its mode. DFT relaxations from its two sides gave the structures before and after it. Those could stop at 0.05 eV/Å, so either may be a shelf and no true minimum. It's the highest point of a path of several stages, not all of which DFT followed. The reactants are still whole on both sides of this saddle, so it only changes how they're bound. ", "top_above_the_free_molecule_eV": {"covered": {"rev-vdW-DF2": -1.53, "r²SCAN+rVV10": -2.04, "optB88-vdW": -1.75, "RPBE": 0.6, "range": "2.64 eV, 178% of their mean size (0.51 eV without RPBE)", "signs": "differ, but only by RPBE's"}, "clean": {"rev-vdW-DF2": -4.39, "r²SCAN+rVV10": -5.13, "optB88-vdW": -4.39, "RPBE": -0.83}}, "rise_of_the_top_from_the_clean_face_eV": {"rev-vdW-DF2": 2.86, "r²SCAN+rVV10": 3.09, "optB88-vdW": 2.64, "RPBE": 1.43, "range": "1.66 eV, 66% of their mean size (0.45 eV without RPBE)", "signs": "agree"}, "in_rev-vdW-DF2": {"apart": {}, "along_the_path": {"before": {"eV_against_the_top_on_the_structures_mesh": -0.65, "parting_Ru1–N27_Å": 2.32, "bonded": "Ru to 1 Al; N to 1 Al (×3); C to 2 Al; O to 1 Al"}, "top": {"eV_against_the_top_on_the_structures_mesh": 0.0, "parting_Ru1–N27_Å": 2.82, "bonded": "Ru to 1 Al; N to 1 Al (×2); C to 2 Al; O to 1 Al"}, "after": {"eV_against_the_top_on_the_structures_mesh": -1.24, "parting_Ru1–N27_Å": 2.47, "bonded": "Ru to 3 Al; N to 1 Al (×2); O to 1 Al"}}, "at_the_top": {"bonds_to_the_slab_Å": {"Ru1–Al(l)": [3.02], "N21–Al(l)": [1.95], "N27–Al(l)": [1.94], "C34–Al(l)": [2.16, 2.33], "O35–Al(l)": [1.82]}, "own_bonds_Å": {"Ru1–N6": 2.03, "C2–N6": 1.45, "N6–C7": 1.35, "C7–C8": 1.5, "Ru1–N12": 2.46, "C7–N12": 1.32, "N12–C13": 1.45, "C17–N21": 1.48, "N21–C22": 1.34, "C22–C23": 1.5, "C22–N27": 1.36, "N27–C28": 1.48, "Ru1–C32": 1.82, "C32–O33": 1.17, "Ru1–C34": 1.86, "C34–O35": 1.31}, "bader_charge_e": -2.55, "bader_charges_e": {"Ru1": 0.8, "C2": 0.36, "N6": -1.08, "C7": 1.03, "C8": 0.01, "N12": -1.13, "C13": 0.36, "C17": 0.29, "N21": -1.39, "C22": 0.99, "C23": 0.02, "N27": -1.38, "C28": 0.29, "C32": 0.85, "O33": -1.13, "C34": -0.33, "O35": -1.33}, "work_function_eV": {"the_layer_alone": 4.56, "with_it": 3.83}, "structure_Å": "Ru1 0.00 0.00 4.88; C2 1.15 -2.83 5.65; H3 1.87 -2.69 6.48; H4 1.71 -2.71 4.71; H5 0.77 -3.86 5.67; N6 0.08 -1.86 5.69; C7 -0.74 -1.76 6.76; C8 -0.77 -2.83 7.82; H9 0.06 -2.72 8.52; H10 -0.68 -3.82 7.36; H11 -1.71 -2.80 8.39; N12 -1.43 -0.64 6.77; C13 -2.10 -0.24 8.00; H14 -3.16 -0.59 8.04; H15 -2.13 0.86 8.06; H16 -1.60 -0.60 8.91; C17 -4.20 -1.28 4.73; H18 -5.22 -0.91 4.90; H19 -3.69 -1.49 5.68; H20 -4.28 -2.22 4.17; N21 -3.39 -0.34 3.93; C22 -3.03 0.81 4.51; C23 -3.76 1.31 5.71; H24 -3.11 1.85 6.41; H25 -4.29 0.53 6.25; H26 -4.51 2.04 5.34; N27 -2.10 1.62 3.93; C28 -1.74 2.86 4.66; H29 -1.37 2.64 5.67; H30 -2.58 3.58 4.71; H31 -0.92 3.35 4.11; C32 1.07 0.88 6.07; O33 1.87 1.39 6.75; C34 1.23 -0.23 3.50; O35 2.45 -0.68 3.50; Al(l) -0.15 -0.99 2.03; Al(l) -3.15 -0.86 2.06; Al(l) -1.72 1.71 2.03; Al(l) 1.14 1.59 2.04; Al(l) 3.35 -1.35 2.06"}}, "notes": ["In rev-vdW-DF2 the minimum just before the top lies 0.36 eV below the lowest state that the reactant's own search found, so no energy or rate is taken from that state.", "The two faces' tops are bound in unlike ways, so their difference includes a change of path.", "Where a top lies below the reactants or the products, the barrier is only the rise to the higher of those."], "notes_on_the_results": {"doubts": ["The top moves an atom of the slab or the layer by 1.24 Å, so it doesn't simply lie on the face as that was cut."]}, "run_times": ["a search for a fragment's layers with the learned potential PET-MAD (131 atoms): 2,350 s on 16 vCPUs (Intel Xeon).", "anneals by molecular dynamics, and relaxations with a learned potential, and not DFT (121 atoms): 147 s on one shared H100.", "relaxations with a learned potential, and not DFT (121 atoms): 2 s on one shared H100.", "rev-vdW-DF2 relaxation of a slab in our DFT code, 5 runs (121 atoms): 115 to 376 s each on 16 vCPUs (AMD EPYC, Intel Xeon).", "rev-vdW-DF2 single point on a slab in our DFT code, with a search for lower electronic states, 2 runs (121 atoms): 125 to 1,157 s each on 16 vCPUs (AMD EPYC, Intel Xeon).", "a search for a fragment's poses with the learned potential PET-MAD (156 atoms): 1,712 s on 16 vCPUs (AMD EPYC).", "a search for a step's saddles with the learned potential PET-MAD, 2 runs (156 atoms): 1,904 to 5,722 s each on 16 vCPUs (AMD EPYC, Intel Xeon).", "rev-vdW-DF2 search for a saddle and its ends in our DFT code, with the learned potential PET-MAD choosing the steps, 2 runs (156 atoms): 10,470 to 20,656 s each on 16 vCPUs (Intel Xeon).", "a run of our DFT code that needed more memory, 2 runs (121 to 156 atoms): 234 to 422 s each on 16 vCPUs (AMD EPYC).", "rev-vdW-DF2 single point on a slab in our DFT code, with a search for lower electronic states, 2 runs (121 to 156 atoms): 572 to 595 s each on 32 vCPUs (AMD EPYC).", "r²SCAN+rVV10 single point on a slab in our DFT code, with a search for lower electronic states, 2 runs (121 to 156 atoms): 665 to 694 s each on 16 vCPUs (AMD EPYC, Intel Xeon).", "optB88-vdW single point on a slab in our DFT code, with a search for lower electronic states, 2 runs (121 to 156 atoms): 145 to 150 s each on 16 vCPUs (AMD EPYC).", "RPBE single point on a slab in our DFT code, with a search for lower electronic states, 2 runs (121 to 156 atoms): 103 to 146 s each on 16 vCPUs (AMD EPYC).", "rev-vdW-DF2 relaxation of a held top in our DFT code, with the learned potential PET-MAD choosing the steps (156 atoms): 496 s on 16 vCPUs (Intel Xeon).", "rev-vdW-DF2 force constants of an adsorbate by finite differences in our DFT code, 6 runs (156 atoms): 2,097 to 5,351 s each on 16 vCPUs (Intel Xeon)."]}